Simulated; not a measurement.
{"formula": "PbEuTe2", "space_group": "P4/mmm", "property": "relaxed structure and formation energy", "method": {"name": "r²SCAN+rVV10", "program": "dft"}, "notes": ["A learned potential took the relaxation's first steps, and DFT finished it. No distortion of lower symmetry was looked for, except any that an order of spins or orbitals brings, so the crystal may be unstable against one.", "The values with spin–orbit coupling rest on a further run, with no atom moved and the spins started along c. All the others leave it out. In our tests on four compounds of Pb, formation energies lay 0.12 eV per atom below measured enthalpies on average without the coupling, and 0.03 below with it.", "The hull is built from a list of measured and predicted phases of these elements, in the same method. Most of those were relaxed by a learned potential and then loosely by DFT, which in a few left the potential's cell as it was.", "Without spin–orbit coupling, which lowers free atoms of Tl, Pb, Bi and Po, the cohesive energy is too high.", "A label such as Te1 counts that element's sites, in the structure's order.", "Our list of phases has no other structure of this formula, so none was compared.", "The relaxed crystal is itself among the listed phases, one from the Materials Project.", "r²SCAN can make the volume of a compound of divalent Eu 5% too small.", "Its gap is called direct or indirect in the zone of the magnetic cell, which is twice as large as the crystal's primitive cell and folds its bands. r²SCAN puts europium's filled 4f states too high, so the real gap may be much wider than r²SCAN's.", "With spin–orbit coupling a gap in r²SCAN+rVV10 is usually too narrow, so it needn't be nearer the real one than the gap without.", "r²SCAN+rVV10 can choose the wrong magnetic order, or give one to a crystal that really has none."], "structure": {"cell": {"a": 4.607, "c": 6.527}, "sites": [["Pb", "1a", 0, 0, 0], ["Eu", "1d", 0.5, 0.5, 0.5], ["Te", "1b", 0, 0, 0.5], ["Te", "1c", 0.5, 0.5, 0]], "relaxed_in": "r²SCAN+rVV10", "before_relaxation": {"source": "a calculated one from the Materials Project", "space_group": "P4/mmm", "cell": {"a": 4.64, "c": 6.569}, "sites": [["Pb", "1a", 0, 0, 0], ["Eu", "1d", 0.5, 0.5, 0.5], ["Te", "1b", 0, 0, 0.5], ["Te", "1c", 0.5, 0.5, 0]]}}, "values": {"formation_energy_eV_per_atom": -1.226, "energy_above_hull_meV_per_atom": 5, "cohesive_energy_eV_per_atom": 3.85, "band_gap_eV": 0.2, "gap_is_direct": true, "least_direct_gap_eV": 0.2, "density_g_per_cm3": 7.36, "volume_Å3_per_atom": 34.64, "magnetic_order": "antiferromagnetic", "kind_of_order_is_decided_in_this_method": true, "net_moment_μB_per_formula_unit": 0.0, "formation_energy_with_spin_orbit_eV_per_atom": -1.182, "band_gap_with_spin_orbit_eV": 0.0, "dimensions_of_bonding": 3, "is_polar": false, "nearest_neighbours_Å": {"Eu–Te": 3.26, "Pb–Te": 3.26}, "neighbours": {"Pb": "6 Te at 3.26 Å [PbTe₆ octahedron]", "Eu": "6 Te at 3.26 Å [EuTe₆ octahedron]", "Te1": "4 Eu at 3.26 Å and 2 Pb at 3.26 Å", "Te2": "4 Pb at 3.26 Å and 2 Eu at 3.26 Å"}, "lowest_mixture_of_other_formulas": [{"formula": "EuTe", "space_group": "Fm-3m", "share_of_atoms": 0.5, "formation_energy_eV_per_atom": -1.973, "structure_is_from": "the Materials Project"}, {"formula": "PbTe", "space_group": "Fm-3m", "share_of_atoms": 0.5, "formation_energy_eV_per_atom": -0.489, "structure_is_from": "the Materials Project"}], "energy_above_that_mixture_meV_per_atom": 5}, "notes_on_the_results": {"notes": ["Through its 6 Te, Pb shares edges with 4 Pb and 8 Eu, and corners with 6 Pb (Pb–Te–Pb 180°). Through its 6 Te, Eu shares edges with 8 Pb and 4 Eu, and corners with 6 Eu (Eu–Te–Eu 180°).", "The formation energy is relative to fcc Pb, distorted bcc Eu (antiferromagnetic in r²SCAN+rVV10) and trigonal Te.", "With spin–orbit coupling it has no gap, as the valence and conduction bands overlap by at least 0.10 eV."], "on_the_method": {"known_error": "On compounds with a large volume per atom in our tests, it missed measured formation enthalpies by 0.06 eV per atom and volumes by 1.7% on average. Its competing phases and elements may have used any of our builds. Put on one zero, their energies agreed within 0.13 meV per atom in nine of ten, but about one magnetic run in fifty ended in another state."}}, "run_times": {"relaxation_and_ground_state": ["r²SCAN+rVV10 single point, 7 runs (spin-polarised): from 10 s (4 atoms, 64 k-points) to 49 s (8 atoms, 144 k-points, light settings) on 4 vCPUs (Intel Xeon), summing to 2.9 min.", "r²SCAN+rVV10 single point, 2 runs (8 atoms, spin-polarised): 7 s (150 k-points, light settings) and 46 s (768 k-points) on 16 vCPUs (Intel Xeon).", "r²SCAN+rVV10 relaxation, 3 runs (4 atoms, spin-polarised): from 9 s (256 k-points, 3 steps) to 29 s (1,536 k-points, 4 steps) on 16 vCPUs (Intel Xeon), summing to 64 s.", "r²SCAN+rVV10 single point with band energies, 3 runs (8 atoms, 768 k-points, spin-polarised): from 19 s (bands at 4 k-points) to 33 s (bands at 8 k-points) on 16 vCPUs, summing to 79 s.", "r²SCAN+rVV10 single point with band energies (8 atoms, 54 k-points, bands at 10 k-points, spin-polarised): 24 s on 4 vCPUs (Intel Xeon).", "r²SCAN+rVV10+SOC single point with band energies (8 atoms, 54 k-points, bands at 10 k-points): 24 s on 16 vCPUs (Intel Xeon).", "Together these used 72 vCPU-minutes."]}}